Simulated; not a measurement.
{"material": "amorphous SiO₂/largely crystalline HfO₂ with an oxide layer of 50% Eu and 50% Lu, at 10.9×10¹⁴ cations/cm²", "family": "thinner and thicker dipole layers between amorphous silica and largely crystalline hafnia", "design": {"dopant": "Eu", "codopant": "Lu", "share": 50, "cations": 12}, "added_cations_1e14_per_cm2": {"Eu": 5.44, "Lu": 5.44}, "method": "Learned potentials made this structure. NEP89 quenched the two films, and PET-MAD relaxed them, and then, with every mass set to 25 u, melted the middle of the stack at 5000 K, held it at 3200 K for 4.5 ps, cooled it to 1400 K in 9 ps and then to 100 K, and relaxed it. r²SCAN in VASP at 420 eV (PAW, Γ point, dipole correction) then relaxed it for up to 12 steps, towards 0.12 eV/Å. Atoms tagged 0 stayed where the potentials put them, and those tagged 2 moved as one body. A threshold shift is the vacuum step of a blank, which is the same stack with a layer of HfO₂, less this stack's. The learned potential is poor for open 4f shells, so it melted Y in place of Eu, and only the DFT relaxation tells the two apart. There Eu is trivalent, with its 4f electrons held in the core, so their levels are left out of the gap. Our DFT code has no PAW file of Eu, Gd or Yb with 4f in the core, so VASP calculated these cells. The undoped ones are our DFT code's. The blank's layer has as many cations as this one. What HSE06 adds to the blank is taken from a blank with eight. No cell was tested for whether bonds still join the silica to the hafnia.", "check_against_measurements": "At this dose the method failed its check. With La, Al and Y, mean shifts from the blank were 0.37 V off, where predicting no shift gives 0.29, though the three came out in the measured order. From the stack with no layer, which wasn't the check's zero, they were 0.20 V off. The measured values were interpolated or scaled from other doses, and the other elements and quantities are unchecked at this one. No measured shift was compared for Eu. No measured shift was compared for Lu.", "limits": "There is no silicon channel, gate metal or fixed charge, and the layer was put at the interface by hand. The potentials have no explicit long-range electrostatics. PET-MAD's energies favour large dipoles more than r²SCAN's do, so it probably exaggerates differences between layers. The slab's free faces can set its gap. The melt's height is fixed by an assumed volume for each oxide, which the added thickness mostly repeats.", "note": "This is one small glass. Its step scatters from glass to glass by 0.6 to 1.2 V, depending on the layer, so only the mean of many is a prediction. A state's shares are of its weight inside VASP's PAW spheres, and another division would give other shares.", "zero_of_the_shifts": "The blank only adds HfO₂ to HfO₂, which should shift nothing, yet its vacuum step lies 0.41 ± 0.05 V from that of the stack with no layer, for an unknown cause. So the zero of these shifts is unsure by about that much, and those from the blank were mostly more negative than the measured ones.", "threshold_shift_of_all_cells_V": {"mean": -0.545, "standard_error": 0.083, "cells": 128, "mean_from_the_stack_with_no_layer": -0.135}, "r2SCAN": {"vacuum_step_hafnia_less_silica_eV": -2.673, "slab_gap_eV": 2.417, "highest_filled_state_shares": {"O": 0.98, "Si": 0.01, "Hf": 0.0, "Eu": 0.0, "Lu": 0.01}, "lowest_empty_state_shares": {"O": 0.2, "Si": 0.0, "Hf": 0.8, "Eu": 0.0, "Lu": 0.0}, "threshold_shift_V": 0.895, "largest_force_left_eV_per_angstrom": 0.291, "dopants": {"Eu": {"effective_coordination_number": 5.27, "oxygen_bond_angstrom": 2.298, "share_of_its_oxygens_on_Si": 0.5, "share_of_its_oxygens_on_Hf": 0.54}, "Lu": {"effective_coordination_number": 5.03, "oxygen_bond_angstrom": 2.18, "share_of_its_oxygens_on_Si": 0.44, "share_of_its_oxygens_on_Hf": 0.44}}, "Si_O_Si_bridges": 39, "oxygens_on_one_Si": 18, "O_O_bonds": 0}, "structure_from_the_learned_potentials": {"cell_angstrom": [10.5, 10.5, 31.0], "elements": "O O O Si O O Si Si O O O O O O Si O O Si Si O O O Si O O Si Si Si Si O O O Si Si O O O O O O O O O Si O Si O O O O O O Si Si Si O Si O Si O Si O O Si O Si Si O O O O O O O Hf O O O Hf O O O Hf O O O O Hf Hf Hf O Hf Hf Hf O Hf Hf O Hf O Hf Hf O O O Hf Hf O O O O O Hf O O O Hf O O O Hf Hf O Hf O Hf Hf O O O O O O O O O Hf O O O O O O O O Eu Lu Lu O Eu Lu O O O Lu O Eu Eu Lu O Lu Eu O O Eu O O O O O O O O O", "tags": "001010111011001110000110000011110101011110001100110011000111111100001100212122211211121222112121112111212212211112122212222121111112221122221212111111111111111111111111111111", "positions_angstrom": [[1.993, 1.491, 9.08], [4.124, 2.274, 7.683], [1.905, 8.597, 17.239], [9.264, 4.665, 6.159], [8.232, 0.692, 10.602], [5.684, 2.677, 5.652], [4.427, 9.913, 9.759], [6.988, 5.23, 10.888], [9.014, 2.382, 13.052], [8.797, 4.752, 7.713], [4.115, 6.675, 17.047], [0.938, 5.615, 9.623], [2.145, 7.383, 8.143], [10.11, 0.345, 8.835], [8.481, 7.783, 11.334], [2.214, 8.863, 12.499], [3.146, 3.793, 9.894], [0.971, 0.713, 8.073], [4.201, 2.12, 6.077], [4.209, 0.537, 5.715], [8.827, 8.846, 6.168], [6.458, 1.73, 12.864], [8.678, 10.219, 9.462], [0.707, 1.694, 6.79], [6.186, 9.282, 6.148], [2.077, 8.446, 6.91], [9.853, 7.606, 6.478], [4.667, 9.713, 6.536], [5.012, 1.201, 12.272], [0.677, 0.241, 11.396], [8.86, 8.719, 10.095], [6.665, 4.652, 9.415], [0.854, 7.152, 9.108], [7.504, 2.948, 13.091], [7.365, 2.613, 7.782], [8.262, 6.247, 10.834], [4.688, 10.034, 8.124], [4.713, 7.764, 12.967], [2.858, 9.793, 10.077], [0.925, 8.099, 10.445], [3.936, 2.33, 12.54], [10.065, 7.369, 8.105], [2.804, 2.816, 5.504], [7.881, 3.848, 8.7], [5.024, 0.621, 10.717], [4.973, 9.046, 13.991], [1.689, 9.894, 7.515], [1.978, 3.761, 7.781], [1.007, 3.475, 11.318], [5.656, 6.088, 11.282], [3.549, 8.567, 6.235], [7.71, 10.076, 8.172], [0.743, 9.116, 16.126], [1.85, 4.633, 10.537], [2.926, 2.761, 8.65], [8.186, 3.61, 5.486], [1.425, 3.113, 6.396], [5.055, 8.502, 10.299], [5.581, 7.665, 11.555], [7.041, 8.248, 11.948], [7.579, 4.953, 15.473], [9.479, 7.763, 12.624], [4.702, 10.44, 13.285], [1.654, 9.517, 11.137], [9.304, 6.249, 5.742], [7.235, 2.443, 6.16], [7.643, 9.903, 6.561], [7.726, 0.898, 5.87], [8.865, 3.346, 9.851], [7.187, 4.156, 12.074], [0.268, 4.088, 5.825], [0.856, 7.983, 5.927], [8.271, 4.826, 25.462], [4.718, 8.571, 21.842], [1.727, 3.074, 25.086], [7.004, 8.742, 17.098], [8.269, 1.327, 25.458], [0.256, 10.075, 23.701], [9.642, 8.324, 23.987], [1.087, 5.524, 17.584], [4.127, 1.395, 21.886], [0.254, 3.076, 23.699], [1.629, 6.456, 21.631], [8.025, 0.749, 17.524], [5.255, 5.421, 19.179], [2.978, 10.081, 23.503], [4.991, 8.12, 19.002], [1.728, 10.074, 25.088], [1.728, 6.573, 25.082], [6.978, 6.574, 25.09], [3.502, 0.004, 18.932], [8.62, 3.01, 21.31], [4.394, 8.326, 23.984], [0.083, 10.059, 21.231], [3.022, 8.326, 25.454], [7.051, 9.226, 21.828], [4.857, 6.831, 20.631], [7.338, 9.985, 20.14], [6.975, 3.074, 25.087], [9.26, 2.768, 19.443], [3.932, 9.001, 17.487], [5.685, 3.698, 20.386], [0.579, 1.325, 25.514], [2.872, 6.65, 20.105], [3.022, 4.824, 25.452], [9.642, 1.324, 23.987], [8.182, 2.755, 17.869], [5.831, 8.328, 25.514], [5.504, 3.073, 23.696], [9.53, 1.231, 21.899], [6.8, 7.344, 21.218], [6.796, 2.336, 21.238], [4.284, 1.782, 18.042], [2.98, 6.576, 23.498], [2.169, 5.57, 14.497], [5.506, 6.576, 23.7], [4.389, 1.324, 23.987], [0.581, 4.827, 25.512], [6.334, 6.015, 15.389], [8.23, 10.075, 23.503], [6.977, 10.075, 25.086], [9.64, 4.825, 23.987], [8.272, 8.324, 25.46], [2.58, 2.702, 21.448], [0.581, 8.322, 25.513], [8.577, 6.376, 20.96], [8.352, 9.436, 18.458], [9.546, 2.95, 16.422], [7.491, 4.725, 20.383], [8.696, 10.323, 14.835], [6.054, 2.614, 18.519], [8.228, 6.575, 23.504], [0.256, 6.574, 23.692], [5.83, 4.824, 25.511], [3.67, 3.069, 19.767], [1.733, 4.504, 21.515], [4.393, 4.824, 23.982], [5.828, 1.324, 25.513], [2.975, 3.07, 23.499], [3.021, 1.326, 25.462], [0.052, 6.613, 20.48], [8.226, 3.078, 23.502], [9.467, 4.789, 21.948], [5.508, 10.076, 23.694], [6.498, 8.91, 14.491], [2.364, 3.616, 13.098], [9.865, 1.961, 11.06], [6.84, 0.002, 15.845], [8.986, 5.727, 15.123], [3.131, 5.024, 18.241], [0.373, 4.662, 15.744], [9.807, 8.683, 16.927], [7.263, 3.589, 14.616], [0.514, 8.105, 14.857], [3.285, 10.063, 21.088], [0.947, 0.146, 15.818], [0.333, 7.364, 18.477], [1.173, 7.14, 12.885], [10.092, 1.489, 14.933], [2.398, 5.52, 11.794], [8.75, 8.238, 14.628], [6.441, 6.629, 17.705], [4.85, 0.275, 16.77], [0.969, 3.043, 14.535], [4.141, 6.422, 14.947], [1.576, 1.007, 21.086], [4.703, 4.953, 21.741], [1.566, 8.7, 21.52], [8.451, 7.273, 18.986], [9.1, 8.503, 21.857], [4.034, 8.636, 15.268], [3.436, 3.219, 17.07], [7.549, 4.632, 17.1], [10.183, 9.575, 19.397]]}, "structure_after_r2SCAN": {"cell_angstrom": [10.5, 10.5, 31.0], "elements": "O O O Si O O Si Si O O O O O O Si O O Si Si O O O Si O O Si Si Si Si O O O Si Si O O O O O O O O O Si O Si O O O O O O Si Si Si O Si O Si O Si O O Si O Si Si O O O O O O O Hf O O O Hf O O O Hf O O O O Hf Hf Hf O Hf Hf Hf O Hf Hf O Hf O Hf Hf O O O Hf Hf O O O O O Hf O O O Hf O O O Hf Hf O Hf O Hf Hf O O O O O O O O O Hf O O O O O O O O Eu Lu Lu O Eu Lu O O O Lu O Eu Eu Lu O Lu Eu O O Eu O O O O O O O O O", "tags": "001010111011001110000110000011110101011110001100110011000111111100001100212122211211121222112121112111212212211112122212222121111112221122221212111111111111111111111111111111", "positions_angstrom": [[1.993, 1.491, 9.08], [4.124, 2.274, 7.683], [1.983, 8.485, 17.123], [9.264, 4.665, 6.159], [8.266, 0.677, 10.606], [5.684, 2.677, 5.652], [4.411, 9.813, 9.73], [6.96, 5.136, 10.91], [9.088, 2.324, 12.964], [8.797, 4.752, 7.713], [4.187, 6.548, 16.92], [0.942, 5.629, 9.65], [2.145, 7.383, 8.143], [10.11, 0.345, 8.835], [8.386, 7.758, 11.314], [2.155, 8.798, 12.525], [3.182, 3.796, 9.879], [0.971, 0.713, 8.073], [4.201, 2.12, 6.077], [4.209, 0.537, 5.715], [8.827, 8.846, 6.168], [6.575, 1.5, 12.867], [8.677, 10.191, 9.459], [0.707, 1.694, 6.79], [6.186, 9.282, 6.148], [2.077, 8.446, 6.91], [9.853, 7.606, 6.478], [4.667, 9.713, 6.536], [5.118, 1.062, 12.226], [0.697, 0.245, 11.446], [8.843, 8.682, 10.087], [6.649, 4.632, 9.407], [0.854, 7.152, 9.108], [7.546, 2.79, 13.031], [7.365, 2.613, 7.782], [8.213, 6.186, 10.889], [4.688, 10.034, 8.124], [4.638, 7.724, 12.871], [2.852, 9.815, 10.121], [0.911, 8.11, 10.438], [4.139, 2.289, 12.401], [10.065, 7.369, 8.105], [2.804, 2.816, 5.504], [7.881, 3.848, 8.7], [5.143, 0.407, 10.719], [4.96, 8.967, 13.916], [1.689, 9.894, 7.515], [1.978, 3.761, 7.781], [1.015, 3.461, 11.24], [5.618, 5.973, 11.323], [3.549, 8.567, 6.235], [7.71, 10.076, 8.172], [0.814, 8.995, 16.021], [1.886, 4.634, 10.508], [2.926, 2.761, 8.65], [8.186, 3.61, 5.486], [1.425, 3.113, 6.396], [4.891, 8.304, 10.163], [5.481, 7.564, 11.45], [6.906, 8.245, 11.776], [7.644, 4.759, 15.359], [9.335, 7.742, 12.641], [4.664, 10.398, 13.303], [1.648, 9.501, 11.166], [9.304, 6.249, 5.742], [7.235, 2.443, 6.16], [7.643, 9.903, 6.561], [7.726, 0.898, 5.87], [8.848, 3.348, 9.868], [7.119, 4.015, 12.067], [0.268, 4.088, 5.825], [0.856, 7.983, 5.927], [8.315, 4.755, 25.312], [4.739, 8.485, 21.7], [1.771, 3.002, 24.936], [7.215, 8.601, 16.838], [8.313, 1.256, 25.308], [0.299, 10.003, 23.551], [9.686, 8.252, 23.837], [1.09, 5.327, 17.475], [4.164, 1.311, 21.76], [0.297, 3.004, 23.549], [1.708, 6.389, 21.506], [8.019, 0.63, 17.389], [5.311, 5.321, 19.076], [3.022, 10.01, 23.353], [5.112, 8.009, 18.85], [1.772, 10.003, 24.938], [1.772, 6.502, 24.932], [7.022, 6.503, 24.94], [3.556, -0.143, 18.838], [8.657, 2.935, 21.17], [4.438, 8.255, 23.834], [0.126, 10.002, 21.097], [3.066, 8.255, 25.304], [7.119, 9.132, 21.67], [4.916, 6.756, 20.467], [7.407, 9.875, 19.996], [7.018, 3.002, 24.937], [9.301, 2.644, 19.323], [3.992, 8.878, 17.371], [5.747, 3.612, 20.245], [0.623, 1.254, 25.364], [2.924, 6.615, 19.971], [3.066, 4.752, 25.302], [9.685, 1.253, 23.837], [8.251, 2.611, 17.738], [5.874, 8.257, 25.365], [5.548, 3.002, 23.546], [9.571, 1.162, 21.771], [6.847, 7.258, 21.084], [6.838, 2.268, 21.135], [4.382, 1.612, 17.953], [3.024, 6.505, 23.348], [2.154, 5.39, 14.471], [5.55, 6.505, 23.55], [4.433, 1.252, 23.837], [0.625, 4.756, 25.362], [6.412, 5.829, 15.234], [8.273, 10.004, 23.353], [7.021, 10.003, 24.936], [9.684, 4.754, 23.837], [8.316, 8.253, 25.31], [2.64, 2.619, 21.31], [0.625, 8.25, 25.363], [8.617, 6.286, 20.826], [8.428, 9.349, 18.282], [9.609, 2.75, 16.305], [7.551, 4.634, 20.253], [8.746, 10.196, 14.746], [6.13, 2.496, 18.428], [8.272, 6.503, 23.354], [0.3, 6.503, 23.543], [5.874, 4.753, 25.361], [3.743, 2.936, 19.636], [1.838, 4.441, 21.36], [4.437, 4.753, 23.832], [5.872, 1.253, 25.363], [3.019, 2.999, 23.349], [3.064, 1.255, 25.312], [0.097, 6.533, 20.442], [8.27, 3.007, 23.352], [9.511, 4.698, 21.819], [5.552, 10.004, 23.544], [6.499, 8.815, 14.366], [2.444, 3.454, 13.0], [9.911, 1.933, 10.968], [6.889, -0.06, 15.647], [9.059, 5.504, 15.003], [3.178, 4.846, 18.095], [0.423, 4.484, 15.627], [9.889, 8.633, 16.861], [7.292, 3.357, 14.583], [0.505, 7.922, 14.825], [3.314, 9.982, 20.979], [1.031, 0.008, 15.642], [0.419, 7.223, 18.384], [1.075, 7.02, 12.8], [10.162, 1.331, 14.776], [2.47, 5.474, 11.776], [8.733, 8.13, 14.676], [6.543, 6.507, 17.544], [4.964, 0.114, 16.718], [1.043, 2.86, 14.475], [4.16, 6.282, 14.774], [1.625, 0.938, 20.964], [4.752, 4.859, 21.612], [1.609, 8.646, 21.371], [8.526, 7.178, 18.89], [9.148, 8.434, 21.728], [4.06, 8.532, 15.212], [3.576, 3.02, 16.931], [7.626, 4.463, 16.993], [10.207, 9.534, 19.289]]}, "run_times": ["melt and quench of 2 cells with the learned potential PET-MAD, 64 runs (174 atoms): 2,977 to 5,186 s each on 4 vCPUs (AMD EPYC, Intel Xeon).", "r²SCAN relaxation in VASP, 128 runs (174 atoms): 2,202 to 7,858 s each on 16 vCPUs (AMD EPYC, Intel Xeon).", "HSE06 single point in VASP, 4 runs (174 atoms): 1,638 to 2,605 s each on 16 vCPUs (AMD EPYC, Intel Xeon)."]}